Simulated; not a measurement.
{"formula": "C15H14INO", "space_group": "P2_1", "property": "orbital make-up of the electronic states", "method": {"name": "r²SCAN+rVV10, with Löwdin's projections of the states", "program": "our DFT code", "known_error": "In our tests on 61 crystals, our DFT code and VASP agreed within 0.05 eV on a centre and 1 point on a share nine times in ten, but another choice of orbitals often changes a share by 10 to 60% of itself, and typically moves a centre by 0.1 eV, or by 0.3 for an early metal's d and 0.7 for a metal's p."}, "notes": ["Our DFT code projects the states on free atoms' orbitals, made orthogonal by Löwdin's method, and our own script averages over energy, so counts and shares are approximate.", "A shell's centre is the mean energy of the middle 80% of its filled states, over all its element's atoms, and its marks are the means around their 10% and 90% points. Its count includes its share of the bonds, so a formally empty shell has one too.", "What a shell has below the lowest energy that is counted, as in the 2s bands of N, O and F, is left out, so its count can be short.", "Energies are from the valence-band top, and states are counted down to −12 eV. A shell may have gaps between its marks, so its centre is a mean and needn't be a level. Weight in a distant band can pull a mark far out, and the centre too.", "The shares of the highest filled and the lowest empty state are means over any states that are degenerate with them. Those within 0.3 eV can differ, since a flatter band nearby can outweigh that state.", "The rest of the states lies in shells that aren't named, such as most elements' outer s, or in no orbital, as between the atoms.", "These states are calculated without spin–orbit coupling, which would split I 5p.", "The remaining notes are on the crystal's structure and ground state.", "In a crystal of molecules, the gap in r²SCAN+rVV10 was typically 35 to 45% narrower than by G₀W₀ in our tests."], "structure": {"cell": {"a": 6.088, "b": 11.361, "c": 9.257, "beta": 101.96}, "sites": [["C", "2a", 0.0111, 0, 0.0385], ["C", "2a", 0.0319, 0.6773, 0.6214], ["C", "2a", 0.0628, 0.1104, 0.5014], ["C", "2a", 0.0852, 0.2726, 0.3331], ["C", "2a", 0.18, 0.627, 0.1697], ["C", "2a", 0.1896, 0.5302, 0.0788], ["C", "2a", 0.2371, 0.8397, 0.3871], ["C", "2a", 0.278, 0.1412, 0.579], ["C", "2a", 0.2959, 0.3049, 0.4101], ["C", "2a", 0.3614, 0.5599, 0.6725], ["C", "2a", 0.367, 0.6563, 0.278], ["C", "2a", 0.3923, 0.238, 0.5328], ["C", "2a", 0.3911, 0.465, 0.0998], ["C", "2a", 0.4207, 0.9935, 0.7936], ["C", "2a", 0.4314, 0.0898, 0.7019], ["H", "2a", 0.0256, 0.5366, 0.4628], ["H", "2a", 0.007, 0.3192, 0.2335], ["H", "2a", 0.0275, 0.5089, 0.8518], ["H", "2a", 0.0657, 0.9091, 0.0287], ["H", "2a", 0.0272, 0.6788, 0.1537], ["H", "2a", 0.0661, 0.8094, 0.3442], ["H", "2a", 0.151, 0.0585, 0.0324], ["H", "2a", 0.2494, 0.866, 0.5017], ["H", "2a", 0.2729, 0.478, 0.686], ["H", "2a", 0.2697, 0.9406, 0.7799], ["H", "2a", 0.2713, 0.916, 0.3233], ["H", "2a", 0.3915, 0.5641, 0.5602], ["H", "2a", 0.3838, 0.3778, 0.3722], ["H", "2a", 0.521, 0.5622, 0.7515], ["O", "2a", 0.2404, 0.6595, 0.7057], ["N", "2a", 0.3936, 0.7455, 0.3803], ["I", "2a", 0.4143, 0.3142, 0.971]], "relaxed_in": "r²SCAN+rVV10", "starting_structure": "a measured one from the Crystallography Open Database"}, "values": {"filled_shells": {"C 2p": {"electrons_per_atom": 2.8, "centre_eV": -5.42, "lower_mark_eV": -9.4, "upper_mark_eV": -1.6}, "H 1s": {"electrons_per_atom": 0.7, "centre_eV": -5.94, "lower_mark_eV": -9.5, "upper_mark_eV": -3.5}, "O 2p": {"electrons_per_atom": 4.2, "centre_eV": -4.91, "lower_mark_eV": -8.5, "upper_mark_eV": -1.4}, "N 2p": {"electrons_per_atom": 3.1, "centre_eV": -5.77, "lower_mark_eV": -9.6, "upper_mark_eV": -0.6}, "I 5p": {"electrons_per_atom": 4.9, "centre_eV": -2.16, "lower_mark_eV": -4.8, "upper_mark_eV": -1.1}}, "shares_within_0.3_eV_of_the_valence_band_top_percent": {"C 2p": 60, "N 2p": 19, "O 2p": 11, "I 5p": 5, "H 1s": 4, "the rest": 1}, "shares_within_0.3_eV_of_the_conduction_band_bottom_percent": {"C 2p": 91, "H 1s": 2, "N 2p": 1, "the rest": 6}, "shares_of_the_highest_filled_state_percent": {"C 2p": 61, "N 2p": 17, "O 2p": 10, "I 5p": 6, "H 1s": 4, "the rest": 1}, "shares_of_the_lowest_empty_state_percent": {"C 2p": 90, "H 1s": 2, "I 5p": 1, "N 2p": 1, "the rest": 7}}, "ground_state": {"method": "r²SCAN+rVV10", "program": "our DFT code", "energy_above_hull_meV_per_atom": 204, "magnetic_order": "none"}, "notes_on_the_results": {"notes": ["The remaining notes are on the crystal's structure and ground state.", "Its volume ends 7% smaller than in the measured structure from which it began. The calculation leaves out thermal and zero-point expansion."]}, "run_times": {"this_property": ["Our DFT code, r²SCAN+rVV10 single point with density of states (64 atoms, 45 k-points, 300-point k-mesh for the density of states): 2.3 min on 16 vCPUs (AMD EPYC)."]}}